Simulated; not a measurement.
{"formula": "KCuMgCl5", "space_group": "C2/c", "property": "relaxed structure and formation energy", "method": {"name": "r²SCAN+U+rVV10 (U = 3 eV on Cu)", "program": "dft", "known_error": "On oxides, oxysalts and halides of mono- and divalent Cu in our tests, each left out of the fit of its elements' energies, it missed measured formation enthalpies by 0.02 eV per atom on average. Its competing phases and elements may have used any of our builds. Put on one zero, their energies agreed within 0.13 meV per atom in nine of ten, but about one magnetic run in fifty ended in another state."}, "notes": ["A learned potential took the relaxation's first steps, and DFT finished it. No distortion of lower symmetry was looked for, except any that an order of spins or orbitals brings, so the crystal may be unstable against one.", "The hull is built from a list of measured and predicted phases of these elements, in the same method. Most of those were relaxed by a learned potential and then loosely by DFT, which in a few left the potential's cell as it was.", "The energies of the metals with a U, and of O₂, F₂ and Cl₂, each have a shift that is fitted to measured formation enthalpies.", "A label such as Cl1 counts that element's sites, in the structure's order.", "The formation energy is relative to bcc K, Cu's fitted energy, hcp Mg and Cl₂'s fitted energy.", "Our list of phases has no other structure of this formula, so none was compared.", "Its gap is called direct or indirect in the zone of the magnetic cell, which is twice as large as the crystal's primitive cell and folds its bands.", "In our tests on five chlorides and bromides, the gap in r²SCAN with a U was up to 1.5 eV too narrow.", "r²SCAN+U+rVV10 can choose the wrong magnetic order, or give one to a crystal that really has none."], "caution": "Some of these results are doubtful; see the notes after them.", "values": {"formation_energy_eV_per_atom": -1.606, "energy_above_hull_meV_per_atom": 67, "band_gap_eV": 1.21, "gap_is_direct": true, "least_direct_gap_eV": 1.21, "density_g_per_cm3": 2.59, "volume_Å3_per_atom": 24.38, "magnetic_order": "antiferromagnetic", "kind_of_order_is_decided_in_this_method": true, "net_moment_μB_per_formula_unit": 0.0, "dimensions_of_bonding": 3, "is_polar": false, "nearest_neighbours_Å": {"Cu–Cl": 2.25, "Mg–Cl": 2.41, "K–Cl": 3.07}, "neighbours": {"K": "9 Cl (7 at 3.07 to 3.31 and 2 at 3.75 Å)", "Cu": "4 Cl at 2.25 Å [CuCl₄, with angles of 98, 102, 103 and 130°]", "Mg": "6 Cl (2 at 2.41, 2 at 2.54 and 2 at 2.57 Å) [MgCl₆ octahedron, angles 85 to 95°]", "Cl1": "2 Mg at 2.41 Å (141° apart) and 1 K at 3.07 Å", "Cl2": "1 Cu at 2.25 Å, 1 Mg at 2.54 Å and 2 K at 3.10 and 3.31 Å", "Cl3": "1 Cu at 2.25 Å, 1 Mg at 2.57 Å and 2 K at 3.11 and 3.75 Å"}, "shortest_distances_of_other_pairs_Å": {"K–Cu": 3.99}, "lowest_mixture_of_other_formulas": [{"formula": "KMgCl3", "space_group": "Pnma", "share_of_atoms": 0.625, "formation_energy_eV_per_atom": -2.224, "structure_is_from": "Alexandria"}, {"formula": "CuCl2", "space_group": "C2/m", "share_of_atoms": 0.375, "formation_energy_eV_per_atom": -0.754, "structure_is_from": "the Materials Project"}], "energy_above_that_mixture_meV_per_atom": 67}, "structure": {"cell": {"a": 7.9, "b": 11.648, "c": 9.086, "beta": 111.08}, "sites": [["K", "4e", 0, 0.3335, 0.25], ["Cu", "4e", 0, 0.6758, 0.25], ["Mg", "4a", 0, 0, 0], ["Cl", "4e", 0, 0.0698, 0.25], ["Cl", "8f", 0.0846, 0.2044, 0.5942], ["Cl", "8f", 0.1668, 0.4456, 0.9401]], "relaxed_in": "r²SCAN+U+rVV10 (U = 3 eV on Cu)", "before_relaxation": {"source": "a calculated one from the Alexandria database", "space_group": "C2/c", "cell": {"a": 8.105, "b": 11.828, "c": 9.29, "beta": 111.84}, "sites": [["K", "4e", 0, 0.3295, 0.25], ["Cu", "4e", 0, 0.6758, 0.25], ["Mg", "4a", 0, 0, 0], ["Cl", "4e", 0, 0.0661, 0.25], ["Cl", "8f", 0.078, 0.2043, 0.5929], ["Cl", "8f", 0.1666, 0.4477, 0.9336]]}}, "notes_on_the_results": {"notes": ["Through its 4 Cl, Cu shares corners with 4 Mg. Through its 6 Cl, Mg shares corners with 4 Cu and 2 Mg (Mg–Cl–Mg 141°). That count leaves out K.", "Occupations of the d shells' natural orbitals, out of 1 for each spin, with U = 3 eV on Cu: Cu, majority 1.00 × 4, 0.99 and minority 1.00 × 4, 0.42.", "The electrons with a U may settle in several states, and this is the lowest that a search found in this cell."]}, "run_times": {"relaxation_and_ground_state": ["The learned potential PET-MAD, first guess at the structure, which DFT may not use (16 atoms): 12 s on 4 vCPUs (AMD EPYC).", "r²SCAN+U+rVV10 single point, 9 runs (16 atoms): from 20 s (18 k-points, light settings) to 56 s (24 k-points, spin-polarised) on 4 vCPUs (Intel Xeon), summing to 5.4 min.", "r²SCAN+U+rVV10 single point, 13 runs (spin-polarised): from 8 s (32 atoms, 8 k-points, light settings) to 43 s (32 atoms, 60 k-points) on 16 vCPUs (Intel Xeon), summing to 3.7 min.", "r²SCAN+U+rVV10 search for the lowest filling of the orbitals (16 atoms, 9 k-points, spin-polarised, light settings): 1.9 min on 4 vCPUs (Intel Xeon).", "r²SCAN+U+rVV10 search for the lowest filling of the orbitals (32 atoms, 4 k-points, spin-polarised, light settings): 31 s on 16 vCPUs (Intel Xeon).", "r²SCAN+U+rVV10 relaxation (16 atoms, 24 k-points, spin-polarised, 6 steps): 32 s on 16 vCPUs (Intel Xeon).", "r²SCAN+U+rVV10 single point with band energies, 2 runs (32 atoms, 60 k-points, spin-polarised): 93 s (bands at 39 k-points) and 3.5 min (bands at 72 k-points) on 16 vCPUs (Intel Xeon).", "Together these used 3.1 vCPU-hours."]}}